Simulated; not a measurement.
{"formula": "Sr3PN", "space_group": "Pm-3m", "property": "electric field gradients and quadrupole couplings", "method": {"name": "r²SCAN+rVV10", "program": "dft", "known_error": "In our tests on 74 crystals, 83 quadrupole couplings of various elements lay typically 10% from the measured ones, and within 25% four times in five, though small ones can be far off."}, "notes": ["The gradients are for atoms at rest. Vzz is the tensor's principal value of largest size. A coupling is the size of eQVzz/h, for the isotope's tabulated quadrupole moment Q (Stone, IAEA, INDC(NDS)-0833, 2021)."], "caution": "The crystal's structure or ground state is in some doubt; see the notes after the results.", "structure": {"cell": {"a": 5.03}, "sites": [["Sr", "3c", 0, 0.5, 0.5], ["P", "1a", 0, 0, 0], ["N", "1b", 0.5, 0.5, 0.5]], "relaxed_in": "r²SCAN+rVV10", "starting_structure": "a calculated one from the Materials Project"}, "values": {"sites": {"Sr": {"Vzz_1e21_V_per_m2": -24.0, "asymmetry": 0.0, "Vzz_axis": "along ⟨100⟩ (towards a neighbouring N)", "isotope": "87Sr", "quadrupole_coupling_size_MHz": 177, "highest_NQR_line_MHz": 29.5}, "P": {"Vzz_1e21_V_per_m2": 0.0}, "N": {"Vzz_1e21_V_per_m2": 0.0}}}, "ground_state": {"method": "r²SCAN+rVV10", "program": "dft", "energy_above_hull_meV_per_atom": 61, "magnetic_order": "none"}, "notes_on_the_results": {"notes": ["Among the atoms of Sr, Vzz lies along 3 different directions.", "The remaining notes are on the crystal's structure and ground state.", "The crystal lies 61 meV per atom above another structure of this formula, one from our own calculations in space group Pnma.", "At its size, the gap in r²SCAN+rVV10 is typically 20 to 40% too narrow, by our tests, and can be under half the real one."]}, "run_times": {"this_property": ["r²SCAN+rVV10 single point with electric field gradients (5 atoms, 500 k-points): 6 s on 4 vCPUs (AMD EPYC)."]}}